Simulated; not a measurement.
{"formula": "Mn3Pd4Cu", "space_group": "Fmmm", "property": "magnetic ground state among collinear orders", "method": {"name": "r²SCAN", "program": "dft", "known_error": "On metals of V to Ni other than oxides and halides in our tests, it told rightly whether a magnet has a net moment or is an antiferromagnet in 82 of 96, made strong magnets' net moments 14% too large on average, and gave moments to 13 of 22 that have no magnetic order. Its competing phases and elements may have used any of our builds. Put on one zero, their energies agreed within 0.13 meV per atom in nine of ten, but about one magnetic run in fifty ended in another state."}, "notes": ["The moments are spins alone, and a site's is that within a sphere whose radius is about 0.4 of its atom's shortest bond.", "A label such as Mn1 counts that element's sites, in the structure's order.", "Plain r²SCAN's moments in the antiferromagnetic metals that we tested were about right where the measured ones are large, but 1 to 2 μB too high where those are about 2 μB or less. Plain r²SCAN also gives moments, small or large, to many metals that have no magnetic order.", "r²SCAN's large moments on Mn made several metals' volumes over 5% too large in our tests."], "caution": "Some of these results are doubtful; see the notes after them.", "structure": {"cell": {"a": 5.676, "b": 7.153, "c": 11.329}, "sites": [["Mn", "4a", 0, 0, 0], ["Mn", "8i", 0, 0, 0.2545], ["Pd", "16j", 0.25, 0.25, 0.1242], ["Cu", "4b", 0, 0, 0.5]], "relaxed_in": "r²SCAN", "starting_structure": "a calculated one from the Alexandria database"}, "values": {"magnetic_order": "antiferromagnetic", "kind_of_order_is_decided_in_this_method": true, "net_moment_μB_per_formula_unit": 0.0, "site_moments_μB": {"Mn1": [4.16, -4.16], "Mn2": [4.09, -4.09], "Cu": [0.07, -0.07]}, "list_of_orders": [{"order": "the ground state's order (spins opposed in all of the Mn1–Mn2 pairs at 2.88 Å and half of the Mn2–Mn2 pairs at 3.23 Å)", "energy_meV_per_magnetic_atom": -76}, {"order": "spins opposed in all of the Mn1–Mn2 pairs at 2.88 Å and none of the Mn2–Mn2 pairs at 3.23 Å", "energy_meV_per_magnetic_atom": -38}, {"order": "spins opposed in all of the Mn1–Mn2 pairs at 2.88 Å and all of the Mn2–Mn2 pairs at 3.23 Å", "energy_meV_per_magnetic_atom": -34}, {"order": "parallel spins", "energy_meV_per_magnetic_atom": 0}]}, "ground_state": {"method": "r²SCAN", "program": "dft", "energy_above_hull_meV_per_atom": 0}, "notes_on_the_results": {"notes": ["By their coarse meshes of k-points, the list's energies can be several meV off.", "The crystal's relaxation began in space group I4/mmm with 8 atoms in the primitive cell, and didn't keep that symmetry.", "Spins are opposed in all of the Mn2–Mn2 pairs at 2.84 Å and in all of the Mn1–Mn2 pairs at 2.88 Å. The spins form alternating (102) layers, 2.0 Å apart. In the usual tetragonal axes of the undistorted crystal, they are (114) layers.", "This is the lowest state found from 16 collinear starts. The list's distances and energies, per Mn, are from rougher runs with fewer k-points, on one structure from earlier in the search, far from the final one. With the two compared states relaxed and with the full k-points, this state lies 156 meV per Mn below parallel spins. The list leaves out further states, from +5.5 up.", "This order ends lower than in the list, after a relaxation that strains the crystal by up to 12.9%."]}}